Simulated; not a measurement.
{"formula": "Rb2CuTaS4", "space_group": "Fddd", "property": "relaxed structure and formation energy", "method": {"name": "r²SCAN+rVV10", "program": "dft", "known_error": "On compounds with a large volume per atom in our tests, it missed measured formation enthalpies by 0.06 eV per atom and volumes by 1.7% on average. Its competing phases and elements may have used one too. Put on one zero, their energies agreed within 0.13 meV per atom in nine of ten, but about one magnetic run in fifty ended in another state."}, "notes": ["A learned potential took the relaxation's first steps, and DFT finished it. No distortion of lower symmetry was looked for, except any that an order of spins or orbitals brings, so the crystal may be unstable against one.", "The values with spin–orbit coupling rest on a further run, with no atom moved. All the others leave it out.", "The hull is built from a list of measured and predicted phases of these elements, in the same method. Most of those were relaxed by a learned potential and then loosely by DFT, which in a few left the potential's cell as it was.", "In our tests the cohesive energies of 22 transition metals missed by 0.4 eV per atom on average, and a compound carries its elements' errors in proportion.", "The formation energy is relative to bcc Rb, fcc Cu, bcc Ta and orthorhombic S₈.", "r²SCAN+rVV10 puts Cu's and Ag's filled d levels too high, so such a compound's gap is typically 0.6 to 1.1 eV too narrow, and can close."], "values": {"formation_energy_eV_per_atom": -1.271, "energy_above_hull_meV_per_atom": 0, "cohesive_energy_eV_per_atom": 4.58, "band_gap_eV": 2.59, "gap_is_direct": false, "least_direct_gap_eV": 2.76, "density_g_per_cm3": 4.11, "volume_Å3_per_atom": 27.47, "magnetic_order": "none", "formation_energy_with_spin_orbit_eV_per_atom": -1.269, "band_gap_with_spin_orbit_eV": 2.57, "least_direct_gap_with_spin_orbit_eV": 2.73, "dimensions_of_bonding": 3, "is_polar": false, "nearest_neighbours_Å": {"Ta–S": 2.28, "Cu–S": 2.33, "Rb–S": 3.44}, "neighbours": {"Rb": "8 S at 3.44 to 3.61 Å", "Cu": "4 S at 2.33 Å and 2 Ta at 2.78 Å [CuS₄ tetrahedron, angles 104 to 113°]", "Ta": "4 S at 2.28 Å and 2 Cu at 2.78 Å [TaS₄ tetrahedron]", "S": "1 Ta at 2.28 Å, 1 Cu at 2.33 Å (Ta–S–Cu 74°) and 4 Rb at 3.44 to 3.61 Å"}, "lowest_mixture_of_other_formulas": [{"formula": "Rb3Cu3Ta2S8", "space_group": "C2", "share_of_atoms": 0.667, "formation_energy_eV_per_atom": -1.137, "structure_is_from": "OQMD"}, {"formula": "Rb3TaS4", "space_group": "Pnma", "share_of_atoms": 0.333, "formation_energy_eV_per_atom": -1.5, "structure_is_from": "the Materials Project"}], "energy_above_that_mixture_meV_per_atom": -13}, "measured": ["Measured at an unlisted temperature: a = 5.598 Å, b = 13.512 Å and c = 23.854 Å (Zeitschrift für Naturforschung B 59, 1006, 2004; COD 7222723). The relaxed volume is 2.6% smaller. In the measured cell, the relaxed fractional coordinates put every atom within 0.04 Å of its measured place.", "Measured: volume 28.19 Å³/atom (diffraction)."], "structure": {"origin_choice": 2, "cell": {"a": 5.555, "b": 13.391, "c": 23.633}, "sites": [["Rb", "16g", 0.125, 0.125, 0.4467], ["Cu", "8a", 0.125, 0.125, 0.125], ["Ta", "8b", 0.125, 0.125, 0.625], ["S", "32h", 0.1182, 0.2771, 0.9296]], "relaxed_in": "r²SCAN+rVV10", "before_relaxation": {"source": "a measured one from the Crystallography Open Database", "space_group": "Fddd", "origin_choice": 2, "cell": {"a": 5.598, "b": 13.512, "c": 23.854}, "sites": [["Rb", "16g", 0.125, 0.125, 0.4472], ["Cu", "8a", 0.125, 0.125, 0.125], ["Ta", "8b", 0.125, 0.125, 0.625], ["S", "32h", 0.1129, 0.2776, 0.9294]]}}, "notes_on_the_results": {"notes": ["Through its 4 S, Cu shares edges with 2 Ta. Through its 4 S, Ta shares edges with 2 Cu. That count leaves out Rb.", "No other structure of this formula was found to lie lower.", "The relaxed crystal is itself among the listed phases, one from the Materials Project, and the Materials Project or the COD lists a sample in its space group.", "No moments survive from a start with parallel spins.", "The band gap is indirect, from a point near k = (0.49, 0, 0) to a point near k = (0, 0, 0.67). The least direct gap lies at a point near k = (0.48, 0, 0). Here k is in the reciprocal axes of the conventional cell."]}, "run_times": {"relaxation_and_ground_state": ["r²SCAN+rVV10 single point, 2 runs (16 atoms, 20 k-points): 13 s and 36 s (spin-polarised) on 4 vCPUs.", "r²SCAN+rVV10 single point (16 atoms, 120 k-points): 6 s on 16 vCPUs (AMD EPYC).", "r²SCAN+rVV10 relaxation (16 atoms, 20 k-points, 6 steps): 13 s on 16 vCPUs (AMD EPYC).", "r²SCAN+rVV10 single point with band energies, 2 runs (16 atoms, 20 k-points): 9 s (bands at 27 k-points) and 10 s (bands at 64 k-points) on 16 vCPUs (AMD EPYC).", "r²SCAN+rVV10+SOC single point with band energies (16 atoms, 20 k-points, bands at 13 k-points): 16 s on 16 vCPUs (AMD EPYC).", "Together these used 18 vCPU-minutes."]}}